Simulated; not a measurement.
{"formula": "C6H6F4N2O3", "space_group": "P2_1", "property": "refractive index and optical absorption", "method": {"name": "r²SCAN+rVV10 by independent particles, moved to HSE06's gap, without excitons, local fields, phonons or spin–orbit coupling", "program": "dft", "known_error": "In our tests on three crystals of molecules or rare-gas atoms the refractive index was 6 to 9% too high, partly because their relaxed cells are denser than the measured ones."}, "notes": ["Local fields, which are strong in a molecule or a molecular ion, would lower the index most along its bonds, and can halve the birefringence, though they hardly changed a carbonate's.", "The onsets rest on HSE06's gap, which is too narrow in such crystals, and leave out excitons, which lower a real edge and so take back much of that error, or reverse it. In our two tests, that gap lay 0.3 and 0.4 eV above the measured edge of absorption.", "The remaining notes are on the crystal's structure and ground state.", "In a crystal of molecules, the gap in r²SCAN+rVV10 was typically 35 to 45% narrower than by G₀W₀ in our tests."], "structure": {"cell": {"a": 5.275, "b": 6.641, "c": 11.757, "beta": 101.92}, "sites": [["C", "2a", 0.0593, 0, 0.1823], ["C", "2a", 0.0795, 0.6399, 0.1493], ["C", "2a", 0.1915, 0.8251, 0.1988], ["C", "2a", 0.2315, 0.8959, 0.6385], ["C", "2a", 0.3067, 0.3359, 0.9351], ["C", "2a", 0.3024, 0.726, 0.5652], ["H", "2a", 0.0202, 0.9051, 0.6208], ["H", "2a", 0.1376, 0.143, 0.2171], ["H", "2a", 0.2667, 0.0339, 0.95], ["H", "2a", 0.2849, 0.6361, 0.8967], ["H", "2a", 0.3078, 0.0361, 0.6097], ["H", "2a", 0.4994, 0.9117, 0.7814], ["O", "2a", 0.1857, 0.4732, 0.1614], ["O", "2a", 0.3236, 0.8566, 0.7569], ["O", "2a", 0.4693, 0.8367, 0.0067], ["N", "2a", 0.1666, 0.1618, 0.9166], ["N", "2a", 0.1852, 0.5034, 0.8842], ["F", "2a", 0.2146, 0.7605, 0.451], ["F", "2a", 0.2025, 0.5488, 0.5898], ["F", "2a", 0.4351, 0.8167, 0.2595], ["F", "2a", 0.4378, 0.2005, 0.4183]], "relaxed_in": "r²SCAN+rVV10", "starting_structure": "a measured one from the Crystallography Open Database"}, "values": {"refractive_index_at_long_wavelengths": 1.61, "electronic_permittivity": 2.59, "refractive_index_at_589_nm": 1.64, "refractive_index_at_589_nm_by_polarisation": {"at 20° from c": 1.44, "along b": 1.72, "at 32° from a": 1.73}, "birefringence_at_long_wavelengths": 0.269, "birefringence_at_589_nm": 0.293, "abbe_number": 27, "onset_of_direct_absorption_at_1_per_μm_eV": 4.36, "onset_above_band_gap_eV": 0.0, "onset_of_direct_absorption_at_10_per_μm_eV": 4.48, "direct_absorption_at_589_nm_per_μm": 0, "efficiency_of_an_ideal_solar_cell_0.5_μm_thick_by_direct_absorption_percent": 0.0}, "ground_state": {"method": "r²SCAN+rVV10", "program": "dft", "energy_above_hull_meV_per_atom": 202, "magnetic_order": "none"}, "notes_on_the_results": {"notes": ["Every transition is moved up by 0.92 eV, which makes the least direct gap 4.36 eV, as in HSE06. That is also its band gap.", "The transition across r²SCAN+rVV10's least direct gap, at Γ, is weak: its Kane energy 2|p|²/m is 0.23 eV, as a mean over polarisations. The first transition at that point whose mean Kane energy is 1 eV or more lies 1.53 eV higher.", "Some polarisation reaches 1 per μm at 4.36 eV, and at 5.91 eV all of them do, a spread of 1.55 eV. The first polarisation lies nearly perpendicular to the bc plane and the last at 16° from c, 77° apart. In between, the strongest absorption falls back to 0.37 per μm, at 5.39 eV.", "Up to 11 eV, the mean ε₂, smoothed by 0.1 eV, has peaks of 2.0 at 4.7 eV, 1.9 at 6.0 eV, 2.3 at 7.8 eV and 1.0 at 9.3 eV.", "The remaining notes are on the crystal's structure and ground state.", "Its volume ends 6% smaller than in the measured structure from which it began. The calculation leaves out thermal and zero-point expansion."]}, "run_times": {"this_property": ["HSE06 single point with band energies (42 atoms, 16 k-points, bands at 5 k-points): 48 s on 16 vCPUs (AMD EPYC).", "r²SCAN+rVV10 single point with independent-particle optics (42 atoms, 48 k-points, 24-point k-mesh for the optics, 186 bands, k·p interpolation between the k-points): 45 s on 16 vCPUs (AMD EPYC).", "r²SCAN+rVV10 single point with independent-particle optics (42 atoms, 48 k-points, 1 k-point for the optics, 59 empty bands): 32 s on 16 vCPUs (AMD EPYC).", "Together these used 33 vCPU-minutes."]}}